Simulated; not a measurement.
{"formula": "Mg3AgGa", "space_group": "C2/m", "property": "Bader charges", "method": {"name": "r²SCAN, with Bader's analysis of the density", "program": "our DFT code", "known_error": "In our tests on over 100 crystals, our DFT code's and VASP's mean charges of an element differed by 0.01 e in the median, and by about 0.3 e at most, in perchlorates, where our DFT code's match a calculation with all the electrons."}, "notes": ["Sites are numbered by element in the order of the structure's list, and are given only where an element's atoms differ by 0.05 e or more.", "A Bader charge is not an oxidation state: in a salt it's usually smaller, and in an alloy it also counts how the atoms share the space.", "Our own script averages the atoms' charges, and gives any maximum of the density on a bond between two like atoms of a non-metal or metalloid to those atoms.", "Electrons between the atoms, as in an electride, count as an atom's unless the density has a maximum there."], "structure": {"cell": {"a": 10.448, "b": 4.833, "c": 7.982, "beta": 107.71}, "sites": [["Mg", "4i", 0.0708, 0, 0.3497], ["Mg", "4i", 0.2497, 0, 0.747], ["Mg", "4i", 0.4279, 0, 0.1449], ["Ag", "4i", 0.1404, 0, 0.0349], ["Ga", "4i", 0.3652, 0, 0.4623]], "relaxed_in": "r²SCAN", "starting_structure": "a calculated one from the Alexandria database"}, "values": {"mean_charges_e": {"Mg": 1.44, "Ag": -2.19, "Ga": -2.13}, "charges_of_unlike_sites_e": {"Mg1": 1.41, "Mg2": 1.47, "Mg3": 1.44}, "mean_basin_volumes_Å3": {"Mg": 7.6, "Ag": 36.7, "Ga": 36.4}}, "ground_state": {"method": "r²SCAN", "program": "our DFT code", "energy_above_hull_meV_per_atom": 61, "magnetic_order": "none"}, "run_times": {"this_property": ["Our DFT code, r²SCAN single point with Bader charges (10 atoms, 480 k-points): 12 s on 16 vCPUs (AMD EPYC)."]}}